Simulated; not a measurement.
{"material": "amorphous SiO₂/largely crystalline HfO₂ with an oxide layer of 50% Ga and 50% Zr", "family": "dipole layers between amorphous silica and largely crystalline hafnia", "design": {"dopant": "Zr", "codopant": "Ga", "share": 50}, "added_cations_1e14_per_cm2": {"Ga": 3.63, "Zr": 3.63}, "method": "Learned potentials made this structure. NEP89 quenched the two films, and PET-MAD relaxed them, and then, with every mass set to 25 u, melted the middle of the stack at 5000 K, held it at 3200 K for 4.5 ps, cooled it to 1400 K in 9 ps and then to 100 K, and relaxed it. r²SCAN at 500 eV (PAW, Γ point, dipole correction) then relaxed it for up to 12 steps, towards 0.12 eV/Å. Atoms tagged 0 stayed where the potentials put them, and those tagged 2 moved as one body. The undoped stacks' and crystalline oxides' values were calculated beforehand in the DFT code, with the same PAW files. A threshold shift is the vacuum step of a blank, which is the same stack with a layer of HfO₂, less this stack's.", "check_against_measurements": "This method missed its check: for six elements, differences between mean shifts were 0.32 V off, where 0.25 was allowed and predicting no change gives 0.44. That supports a large change's direction, and not its size. The other quantities are unchecked. No measured shift was compared for Ga. No measured shift was compared for Zr.", "limits": "There is no silicon channel, gate metal or fixed charge, and the layer was put at the interface by hand. The potentials have no explicit long-range electrostatics. PET-MAD's energies favour large dipoles more than r²SCAN's do, so it probably exaggerates differences between layers. The slab's free faces can set its gap. The melt's height is fixed by an assumed volume for each oxide, which the added thickness mostly repeats.", "note": "This is one small glass. Its step scatters from glass to glass by 0.6 to 1.2 V, depending on the layer, so only the mean of many is a prediction. A state's shares are as the DFT code divides it among the atoms, and another division would give other shares.", "zero_of_the_shifts": "The blank only adds HfO₂ to HfO₂, which should shift nothing, yet its vacuum step lies 0.26 ± 0.05 V from that of the stack with no layer, for an unknown cause. So the zero of these shifts is unsure by about that much, and those from the blank were mostly more negative than the measured ones.", "threshold_shift_of_all_cells_V": {"mean": 0.006, "standard_error": 0.062, "cells": 125, "mean_from_the_stack_with_no_layer": 0.278}, "r2SCAN": {"vacuum_step_hafnia_less_silica_eV": -1.169, "slab_gap_eV": 4.209, "highest_filled_state_shares": {"O": 0.94, "Si": 0.0, "Hf": 0.05, "Zr": 0.0, "Ga": 0.0}, "lowest_empty_state_shares": {"O": 0.55, "Si": 0.08, "Hf": 0.06, "Zr": 0.02, "Ga": 0.3}, "threshold_shift_V": -0.126, "largest_force_left_eV_per_angstrom": 0.193, "dopants": {"Ga": {"effective_coordination_number": 3.69, "oxygen_bond_angstrom": 1.827, "share_of_its_oxygens_on_Si": 0.53, "share_of_its_oxygens_on_Hf": 0.53}, "Zr": {"effective_coordination_number": 4.82, "oxygen_bond_angstrom": 2.054, "share_of_its_oxygens_on_Si": 0.33, "share_of_its_oxygens_on_Hf": 0.56}}, "Si_O_Si_bridges": 41, "oxygens_on_one_Si": 14, "O_O_bonds": 0}, "structure_from_the_learned_potentials": {"cell_angstrom": [10.5, 10.5, 29.0], "elements": "O O Si O O O O Si O O O Si O O O Si O Si Si O O O O O O O Si O Si Si O O O Si O O Si O Si O Si O O O O Si O O Si O Si O O O O Si O O Si O O Si Si O O Si Si O Si Si O O O O Hf O O O O O O O O O Hf Hf O Hf Hf O O Hf O Hf O O O Hf O Hf Hf O O O O O O Hf Hf O O O Hf Hf O O Hf O Hf O O Hf O O O Hf O O O O Hf Hf O Hf O O O Hf O O O O Hf Hf Zr Zr O Ga O O Ga Ga Zr O O Ga O O Zr O O O O O O O", "tags": "1000100110000110010010110010011010101111100110011111001110000100111100112212111222122212111221121121212122212211121212112222122111122211211121211111111111111111111111", "positions_angstrom": [[6.352, 9.324, 9.918], [10.329, 9.98, 5.557], [3.38, 1.358, 6.26], [6.757, 5.049, 8.454], [0.622, 9.245, 10.083], [6.169, 8.656, 5.757], [4.841, 9.188, 7.939], [3.551, 9.076, 12.115], [3.629, 5.057, 12.438], [3.032, 5.545, 5.332], [8.821, 7.913, 5.633], [7.364, 7.682, 6.3], [7.902, 3.769, 6.485], [8.283, 7.818, 10.483], [2.828, 2.646, 10.326], [0.332, 0.782, 6.376], [10.494, 8.426, 7.665], [3.989, 2.206, 9.279], [10.331, 9.633, 8.755], [9.469, 2.91, 8.481], [8.084, 6.352, 12.476], [4.723, 3.605, 9.081], [4.827, 6.194, 9.712], [5.0, 1.005, 9.717], [10.488, 4.592, 6.777], [1.016, 7.548, 5.366], [1.45, 3.506, 10.547], [3.54, 8.05, 5.994], [9.413, 3.357, 6.921], [5.799, 2.271, 14.666], [1.338, 4.514, 11.818], [0.295, 0.471, 7.979], [8.217, 2.556, 11.563], [10.304, 8.426, 6.035], [3.854, 10.007, 13.357], [1.853, 0.997, 5.94], [1.152, 8.029, 11.032], [9.089, 8.686, 13.127], [2.031, 4.982, 13.228], [4.957, 3.054, 13.52], [8.455, 2.698, 13.137], [9.912, 2.078, 6.053], [6.963, 6.157, 5.997], [5.895, 4.371, 11.226], [1.067, 4.484, 9.281], [3.625, 4.202, 6.098], [1.872, 6.428, 7.497], [1.883, 8.82, 12.304], [7.671, 8.676, 9.286], [3.758, 9.482, 10.531], [5.616, 4.816, 9.624], [2.18, 7.047, 10.333], [3.558, 1.579, 7.867], [3.666, 2.724, 5.409], [1.961, 3.676, 14.192], [4.923, 9.883, 9.457], [6.464, 3.048, 15.958], [4.324, 0.111, 5.793], [2.386, 6.914, 6.014], [5.187, 4.408, 6.466], [7.48, 7.823, 7.9], [8.942, 7.601, 11.942], [4.714, 9.126, 6.338], [2.556, 3.998, 7.322], [10.445, 7.147, 11.593], [7.521, 5.625, 13.758], [5.127, 4.426, 12.672], [0.402, 2.317, 10.819], [6.7, 4.818, 6.843], [1.29, 4.928, 7.733], [7.764, 6.522, 15.104], [8.746, 9.89, 9.039], [6.448, 5.667, 23.604], [1.198, 8.421, 21.843], [4.962, 9.557, 14.996], [1.19, 5.693, 21.652], [10.183, 8.402, 15.87], [7.75, 4.745, 17.769], [1.214, 7.277, 17.881], [4.702, 8.422, 21.831], [4.701, 0.447, 21.646], [6.449, 0.416, 23.599], [6.494, 8.794, 16.268], [2.946, 5.668, 23.598], [9.951, 9.54, 22.141], [8.197, 1.704, 23.236], [3.007, 4.616, 20.01], [8.197, 6.952, 23.233], [1.196, 0.505, 19.6], [1.163, 9.835, 17.95], [10.14, 1.77, 19.321], [4.698, 1.705, 23.23], [4.697, 3.171, 21.841], [4.701, 0.578, 19.526], [6.474, 4.491, 19.975], [9.948, 8.105, 23.668], [5.078, 0.984, 15.258], [6.52, 8.56, 18.313], [6.446, 8.108, 23.655], [4.84, 5.869, 19.462], [4.698, 6.957, 23.225], [4.748, 1.912, 18.021], [6.446, 2.858, 23.665], [2.228, 2.193, 16.748], [1.194, 3.168, 21.84], [9.945, 5.663, 23.604], [8.204, 8.417, 21.843], [9.991, 8.451, 18.111], [9.943, 4.287, 22.133], [9.945, 2.856, 23.661], [6.525, 7.094, 19.841], [9.747, 4.458, 19.841], [8.223, 5.905, 19.533], [2.945, 4.289, 22.133], [4.677, 9.56, 18.086], [2.952, 8.107, 23.654], [2.816, 8.615, 18.003], [9.952, 0.415, 23.612], [8.237, 0.693, 19.526], [8.24, 7.253, 17.822], [2.946, 2.857, 23.66], [2.951, 9.54, 22.129], [8.204, 0.442, 21.655], [4.699, 5.692, 21.648], [1.253, 0.11, 14.708], [1.196, 1.704, 23.232], [2.953, 0.416, 23.597], [1.244, 4.374, 18.176], [9.981, 7.026, 19.646], [6.435, 9.83, 19.983], [6.352, 3.16, 18.307], [6.448, 4.289, 22.135], [8.195, 3.164, 21.841], [1.195, 6.954, 23.232], [10.0, 9.769, 20.001], [5.523, 6.78, 17.586], [8.196, 5.692, 21.651], [1.333, 5.938, 19.455], [5.926, 5.419, 13.665], [3.036, 8.65, 15.894], [1.194, 0.446, 21.651], [2.912, 9.741, 19.943], [6.455, 9.54, 22.13], [8.102, 8.876, 14.917], [1.138, 2.092, 15.128], [1.315, 8.639, 14.704], [7.226, 1.863, 13.898], [10.174, 3.347, 18.341], [6.468, 1.788, 19.834], [8.563, 0.148, 15.62], [9.289, 2.503, 10.156], [7.063, 6.152, 16.768], [3.055, 3.208, 18.24], [3.192, 7.067, 19.311], [4.322, 7.683, 12.31], [3.725, 6.54, 11.063], [8.255, 4.187, 13.793], [4.685, 4.425, 18.015], [8.398, 2.009, 15.873], [9.716, 2.176, 14.001], [8.266, 9.727, 18.176], [1.696, 6.408, 13.866], [6.484, 9.219, 13.84], [10.139, 2.827, 16.523], [2.799, 1.782, 19.649], [8.018, 1.998, 17.891]]}, "structure_after_r2SCAN": {"cell_angstrom": [10.5, 10.5, 29.0], "elements": "O O Si O O O O Si O O O Si O O O Si O Si Si O O O O O O O Si O Si Si O O O Si O O Si O Si O Si O O O O Si O O Si O Si O O O O Si O O Si O O Si Si O O Si Si O Si Si O O O O Hf O O O O O O O O O Hf Hf O Hf Hf O O Hf O Hf O O O Hf O Hf Hf O O O O O O Hf Hf O O O Hf Hf O O Hf O Hf O O Hf O O O Hf O O O O Hf Hf O Hf O O O Hf O O O O Hf Hf Zr Zr O Ga O O Ga Ga Zr O O Ga O O Zr O O O O O O O", "tags": "1000100110000110010010110010011010101111100110011111001110000100111100112212111222122212111221121121212122212211121212112222122111122211211121211111111111111111111111", "positions_angstrom": [[6.385, 9.286, 9.926], [10.329, 9.98, 5.557], [3.38, 1.358, 6.26], [6.757, 5.049, 8.454], [0.798, 9.208, 9.964], [6.169, 8.656, 5.757], [4.841, 9.188, 7.939], [3.546, 9.139, 12.052], [3.905, 4.856, 12.51], [3.032, 5.545, 5.332], [8.821, 7.913, 5.633], [7.364, 7.682, 6.3], [7.902, 3.769, 6.485], [8.283, 7.671, 10.451], [2.826, 2.547, 10.275], [0.332, 0.782, 6.376], [10.494, 8.426, 7.665], [4.029, 2.18, 9.266], [10.331, 9.633, 8.755], [9.469, 2.91, 8.481], [8.474, 5.838, 12.137], [4.723, 3.605, 9.081], [5.182, 6.129, 10.104], [5.048, 0.983, 9.688], [10.488, 4.592, 6.777], [1.016, 7.548, 5.366], [1.494, 3.474, 10.487], [3.54, 8.05, 5.994], [9.413, 3.357, 6.921], [6.052, 1.718, 14.467], [1.583, 4.504, 11.715], [0.295, 0.471, 7.979], [8.262, 1.871, 11.314], [10.304, 8.426, 6.035], [3.986, 10.168, 13.15], [1.853, 0.997, 5.94], [1.351, 7.918, 10.815], [9.494, 8.124, 12.978], [2.263, 4.732, 13.16], [5.191, 2.681, 13.461], [8.644, 2.129, 12.844], [9.912, 2.078, 6.053], [6.963, 6.157, 5.997], [6.073, 3.946, 11.159], [1.065, 4.459, 9.258], [3.625, 4.202, 6.098], [1.872, 6.428, 7.497], [1.93, 8.687, 12.192], [7.693, 8.612, 9.315], [3.804, 9.419, 10.474], [5.736, 4.696, 9.691], [2.559, 7.007, 10.318], [3.558, 1.579, 7.867], [3.666, 2.724, 5.409], [2.155, 3.387, 14.008], [4.976, 9.864, 9.441], [6.78, 2.49, 15.725], [4.324, 0.111, 5.793], [2.386, 6.914, 6.014], [5.187, 4.408, 6.466], [7.48, 7.823, 7.9], [9.193, 7.213, 11.693], [4.714, 9.126, 6.338], [2.556, 3.998, 7.322], [10.635, 6.912, 11.053], [7.883, 5.146, 13.438], [5.359, 4.058, 12.623], [0.41, 2.357, 10.875], [6.7, 4.818, 6.843], [1.29, 4.928, 7.733], [8.208, 5.982, 14.796], [8.778, 9.854, 9.138], [6.806, 4.976, 23.212], [1.556, 7.73, 21.452], [5.224, 8.99, 14.453], [1.548, 5.002, 21.261], [10.367, 7.88, 15.646], [8.103, 4.134, 17.399], [1.555, 6.645, 17.489], [5.06, 7.732, 21.44], [5.059, -0.244, 21.255], [6.806, -0.274, 23.208], [6.685, 8.201, 15.855], [3.304, 4.977, 23.206], [10.309, 8.85, 21.75], [8.554, 1.013, 22.845], [3.365, 3.955, 19.625], [8.555, 6.262, 22.842], [1.562, -0.167, 19.223], [1.524, 9.198, 17.555], [10.521, 1.102, 18.976], [5.056, 1.014, 22.839], [5.055, 2.48, 21.45], [5.052, -0.072, 19.155], [6.825, 3.843, 19.606], [10.306, 7.414, 23.277], [5.477, 0.359, 15.042], [6.843, 7.938, 17.925], [6.804, 7.417, 23.264], [5.185, 5.23, 19.084], [5.056, 6.266, 22.834], [5.108, 1.29, 17.685], [6.804, 2.167, 23.274], [2.671, 1.646, 16.291], [1.552, 2.477, 21.449], [10.303, 4.972, 23.212], [8.562, 7.726, 21.452], [10.327, 7.817, 17.782], [10.301, 3.596, 21.742], [10.303, 2.165, 23.27], [6.861, 6.45, 19.461], [10.06, 3.78, 19.484], [8.568, 5.264, 19.164], [3.302, 3.598, 21.742], [5.014, 8.925, 17.756], [3.309, 7.416, 23.263], [3.167, 7.98, 17.608], [10.309, -0.276, 23.221], [8.593, 0.049, 19.15], [8.564, 6.646, 17.468], [3.303, 2.166, 23.269], [3.309, 8.849, 21.738], [8.562, -0.249, 21.264], [5.057, 5.002, 21.257], [1.402, -0.352, 14.491], [1.554, 1.013, 22.841], [3.31, -0.275, 23.206], [1.577, 3.716, 17.824], [10.339, 6.338, 19.266], [6.794, 9.164, 19.607], [6.704, 2.534, 17.976], [6.806, 3.598, 21.744], [8.552, 2.473, 21.45], [1.553, 6.264, 22.841], [10.35, 9.086, 19.604], [5.867, 6.148, 17.201], [8.553, 5.001, 21.26], [1.696, 5.292, 19.061], [6.263, 5.08, 13.485], [3.333, 8.155, 15.524], [1.551, -0.245, 21.26], [3.248, 9.06, 19.567], [6.812, 8.849, 21.739], [8.362, 8.353, 14.679], [1.449, 1.618, 14.794], [1.489, 8.182, 14.504], [7.443, 1.337, 13.649], [10.495, 2.687, 18.014], [6.829, 1.114, 19.466], [8.811, -0.368, 15.324], [9.389, 2.161, 10.015], [7.412, 5.527, 16.404], [3.422, 2.576, 17.866], [3.539, 6.403, 18.908], [4.337, 7.779, 12.557], [3.95, 6.472, 11.333], [8.465, 3.652, 13.417], [5.038, 3.8, 17.641], [8.716, 1.478, 15.555], [9.94, 1.657, 13.679], [8.584, 9.118, 17.773], [1.906, 6.17, 13.754], [6.85, 8.75, 13.433], [10.507, 2.219, 16.189], [3.138, 1.111, 19.24], [8.448, 1.468, 17.6]]}, "run_times": ["melt and quench of 2 cells with the learned potential PET-MAD, 64 runs (166 atoms): 2,154 to 4,766 s each on 4 vCPUs (AMD EPYC, Intel Xeon).", "r²SCAN relaxation, 128 runs (166 atoms): 99 to 749 s each on 16 vCPUs (AMD EPYC, Intel Xeon).", "HSE06 single point, 4 runs (166 atoms): 464 to 892 s each on 16 vCPUs (AMD EPYC, Intel Xeon)."]}